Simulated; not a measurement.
{"fragment": "Ta(NH3)F4", "formula": "TaH3NF4", "face": "ε-TaN(10-11)", "about": "Part of a network of reactions for the thermal atomic layer deposition of TaN on itself. The slab was cut from the crystal at rev-vdW-DF2's lattice (a = 5.210, c = 2.913 Å), and is 9.2 Å thick, with its lowest 58% of atoms held and N outermost. In rev-vdW-DF2 it had the lowest surface energy of 12 endings with the film's own formula, of 4 low-index faces that aren't polar, each in its smallest cell. In rev-vdW-DF2's tests of this slab with Cl, CO and an adatom, a finer k-mesh than the energies' moved an energy of adsorption by up to 0.02 eV (0.7%), a wider cell (where the site was the same) by 0.006 eV (0.3%), and more held layers by 0.03 eV (1.1%), where the percentages are of those energies' mean size. Vibrations are taken on a rigid slab, so by the reduced mass the stretch of a bond to one of its N, other than H's, can be a quarter or more too low. The film is taken to be this form of the crystal, though it may grow in another, or be amorphous.", "method": "Plane-wave PAW DFT. rev-vdW-DF2 made the structures and vibrations, from starts that learned potentials proposed, and r²SCAN+rVV10, optB88-vdW and RPBE are single points on those structures. optB88-vdW is close kin to rev-vdW-DF2, so their agreement shows little, and RPBE has no dispersion, so it binds large fragments too weakly. A star marks what is adsorbed. Each fragment is alone in its cell on a clean face, where a film that grows is crowded and rough. Energies are electronic, with no zero-point energy unless they say so. The slab is Ta48N48, with its lowest 56 atoms held, in a cell of 1.12 nm² by 27.5 Å, with a dipole correction. Its k-mesh is 2×2 shifted for structures and 3×3 shifted for energies, which are extrapolated from a Gaussian smearing of 0.2 eV. Each energy had a search for lower electronic states. rev-vdW-DF2's also tested for a magnet, and the other methods have spin only where it found one. Free molecules and solids were relaxed in rev-vdW-DF2 too, in cells and meshes of their own, and each method has one cutoff for them and the slab. Atoms count as bonded within 1.22 times the sum of their covalent radii plus 0.1 Å, and hollows of different stacking aren't told apart. Wavenumbers are with the slab held still, so by the reduced mass the stretch of a bond to one of its atoms is too low, by up to about half where that atom is much the lighter.", "search": "The learned potential PET-MAD relaxed 112 starts, which were made by docking it at random sites. It then tried 96 changes to the lowest. Another learned potential relaxed 144 more starts. DFT relaxed 5 of the proposed structures.", "known_errors": ["Against 9 binding energies of H, O and small molecules on Ru, Rh and Ir, derived from measurements, the mean absolute error was 0.33 eV (29% of the mean size) in rev-vdW-DF2, 0.49 (43%) in r²SCAN+rVV10, 0.33 (29%) in optB88-vdW and 0.29 (25%) in RPBE. In rev-vdW-DF2, all of them were too strong. RPBE's error is mostly that of NH₃ and two alkanes, which it binds too weakly or not at all. In rev-vdW-DF2, 7 differences between them of over 0.2 eV (0.61 on average) were 25% off, and 100% had the right sign. So rev-vdW-DF2 missed our pass mark (0.2 eV and 25%, with differences under 50% off and 85% right in sign). Trends between faces are barely tested. No measured case had a halogen, a precursor or a large ligand, or was on Mo or a compound.", "In all 26 whole reactions that were checked against tabulated enthalpies (of metal halides, carbonyls and RuO₄), all four methods put the way from the gaseous precursor to the film too far uphill, by a mean 1.6 to 1.9 eV a molecule (47% to 57% of the mean size). Their spread doesn't show this error, and how it's shared among the steps is unknown.", "A random 75 early fragments were searched again, about three times as hard and from another seed. In rev-vdW-DF2 that found a state over 0.1 eV lower (3% of a mean formation energy) in 6 of them, by at most 0.8 eV. The larger ones among them had had about 50 to 65 starts on PET-MAD, where later ones have 112."], "first_starts_that_became_something_else_on_PET-MAD": {"Ta(NH3)F3* + F*": 23, "Ta(NH2)F4* + H*": 2, "TaF4* + NH3*": 2, "Ta(NH3)F2* + 2 F*": 1}, "formation_energy_eV": {"reaction": "Ta(solid) + 4 HF(g) + NH3(g) → Ta(NH3)F4* + 2 H2(g)", "rev-vdW-DF2": -8.44, "r²SCAN+rVV10": -9.3, "optB88-vdW": -8.94, "RPBE": -6.88, "range": "2.42 eV, 29% of their mean size (0.86 eV without RPBE)", "signs": "agree"}, "in_rev-vdW-DF2": {"bonded": "Ta to 1 N and 4 Ta; F to 1 Ta (×3)", "bonds_to_the_slab_Å": {"Ta1–N(s)": [2.12], "Ta1–Ta(s)": [2.8, 3.01, 3.39, 3.43], "F2–Ta(s)": [2.08], "F3–Ta(s)": [2.15], "F4–Ta(s)": [2.15]}, "own_bonds_Å": {"Ta1–F2": 2.23, "Ta1–F3": 2.06, "Ta1–F4": 2.1, "Ta1–F5": 1.91, "Ta1–N6": 2.33, "N6–H7": 1.02, "N6–H8": 1.03, "N6–H9": 1.02}, "bader_charge_e": -0.68, "bader_charges_e": {"Ta1": 2.06, "F2": -0.75, "F3": -0.72, "F4": -0.73, "F5": -0.68, "N6": -1.04, "H7": 0.39, "H8": 0.4, "H9": 0.39}, "work_function_eV": {"clean": 4.28, "with_it": 3.26}, "d_band_centre_of_the_bonded_atoms_when_clean_eV": 0.9, "largest_move_of_a_slab_atom_Å": 0.18, "wavenumbers_cm-1": "73 80 94 105 117 134 156 169 212 229 243 284 311 339 359 401 418 444 581 606 634 1179 1590 1606 3341 3449 3476", "poses_and_their_eV_above_it_on_the_structures_mesh": [["Ta to 1 N and 4 Ta; F to 1 Ta (×3)", 0.0], ["Ta to 1 N and 3 Ta; F to 1 Ta (×2)", 0.14], ["Ta to 1 N and 4 Ta; F to 1 Ta (×3)", 0.16], ["Ta to 2 N and 4 Ta; F to 2 Ta; F to 1 Ta (×2)", 0.2], ["Ta to 2 N and 4 Ta; F to 1 Ta (×3)", 0.54]], "structure_Å": "Ta1 0.00 0.00 1.37; F2 -0.57 2.16 1.47; F3 -0.73 -1.92 1.59; F4 -2.09 0.19 1.29; F5 1.61 0.53 2.25; N6 -0.79 0.40 3.53; H7 -1.51 -0.28 3.81; H8 -1.24 1.32 3.51; H9 -0.05 0.42 4.23; Ta(s) 0.82 0.33 -1.29; Ta(s) -2.59 0.26 -0.79; Ta(s) -0.45 -2.31 -0.51; Ta(s) -0.36 2.87 -0.47; N(s) 1.23 -1.20 0.13"}, "run_times": ["a search for a fragment's poses with the learned potential PET-MAD (105 atoms): 1,215 s on 16 vCPUs (Intel Xeon).", "relaxations with a learned potential, and not DFT (105 atoms): 36 s on one shared H100.", "rev-vdW-DF2 relaxation of a slab, 6 runs (96 to 105 atoms): 72 to 478 s each on 16 vCPUs (AMD EPYC).", "rev-vdW-DF2 single point on a slab, with a search for lower electronic states, 3 runs (96 to 105 atoms): 88 to 783 s each on 16 vCPUs (AMD EPYC, Intel Xeon).", "r²SCAN+rVV10 single point on a slab, with a search for lower electronic states, 2 runs (96 to 105 atoms): 230 to 280 s each on 16 vCPUs (AMD EPYC).", "optB88-vdW single point on a slab, with a search for lower electronic states, 2 runs (96 to 105 atoms): 127 to 131 s each on 16 vCPUs (AMD EPYC, Intel Xeon).", "RPBE single point on a slab, with a search for lower electronic states, 2 runs (96 to 105 atoms): 95 to 103 s each on 16 vCPUs (AMD EPYC, Intel Xeon).", "rev-vdW-DF2 force constants of an adsorbate by finite differences in the DFT code, 2 runs (105 atoms): 777 to 837 s each on 16 vCPUs (AMD EPYC)."]}